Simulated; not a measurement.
{"formula": "LaZrSn", "space_group": "I4/mmm", "property": "magnetic ground state among collinear orders", "method": {"name": "r²SCAN", "program": "dft", "known_error": "On metals with no moment on V to Ni or in an f shell in our tests, it told rightly whether a magnet has a net moment or is an antiferromagnet in 4 of 7, gave moments to 7 of 18 that have no magnetic order, and made weak magnets' moments several times too large. Its competing phases and elements may have used any of our builds. Put on one zero, their energies agreed within 0.13 meV per atom in nine of ten, but about one magnetic run in fifty ended in another state."}, "notes": ["The moments are spins alone, and a site's is that within a sphere whose radius is about 0.4 of its atom's shortest bond.", "The values with spin–orbit coupling rest on a further run, with no atom moved and the spins started along c. All the others leave it out.", "The polarisation is averaged over about 0.1 eV.", "r²SCAN can give a metal moments that are too large, or that the real one lacks, and can choose the wrong order."], "caution": "Some of these results are doubtful; see the notes after them.", "structure": {"cell": {"a": 4.497, "c": 17.444}, "sites": [["La", "4e", 0, 0, 0.1766], ["Zr", "4c", 0, 0.5, 0], ["Sn", "4e", 0, 0, 0.3784]], "relaxed_in": "r²SCAN", "starting_structure": "a calculated one from the Alexandria database"}, "values": {"magnetic_order": "ferromagnetic", "kind_of_order_is_decided_in_this_method": true, "net_moment_μB_per_formula_unit": 1.83, "magnetisation_T": 0.24, "site_moments_μB": {"La": 0.29, "Zr": 0.71, "Sn": -0.06}, "spin_polarisation_at_fermi_level_percent": 23, "with_spin_orbit": {"sizes_of_spin_moments_μB": {"La": 0.29, "Zr": 0.7}, "net_spin_moment_μB_per_formula_unit": 1.83}, "without_it_on_the_same_k_points": {"sizes_of_spin_moments_μB": {"La": 0.29, "Zr": 0.7}, "net_spin_moment_μB_per_formula_unit": 1.84}, "list_of_orders": [{"order": "parallel spins", "energy_meV_per_magnetic_atom": 0}, {"order": "spins opposed in half of the Zr–Zr pairs at 4.50 Å (0.1 μB on La and 0.8 μB on only half of the Zr)", "energy_meV_per_magnetic_atom": 75}, {"order": "spins opposed in half of the Zr–Zr pairs at 4.50 Å (0.1 μB on La and 0.7 μB on only half of the Zr)", "energy_meV_per_magnetic_atom": 96}]}, "ground_state": {"method": "r²SCAN", "program": "dft", "energy_above_hull_meV_per_atom": 12}, "notes_on_the_results": {"notes": ["By their coarse meshes of k-points, the list's energies can be several meV off.", "This is the lowest state found from 13 collinear starts. The list's distances and energies, per Zr, are from rougher runs with fewer k-points, on the structure relaxed from parallel spins. With the two compared states relaxed and with the full k-points, the best other state lies 64 meV per Zr higher. The list leaves out further states, from +100 up."]}}